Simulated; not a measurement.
{"formula": "CsK2ReO4", "space_group": "I-4", "property": "spin–orbit splittings at the band edges", "method": {"name": "r²SCAN with spin–orbit coupling", "program": "dft", "known_error": "In our tests on 11 semiconductors with no atom heavier than tellurium, r²SCAN's split-off energies were typically 5% under the measured ones (in Carrier and Wei, arXiv:cond-mat/0403409), while its gaps are usually too narrow, and its spin splittings have had only one test against measurement (Sakano et al., arXiv:1205.3005)."}, "notes": ["The bands, and so the gap, were made self-consistent with spin–orbit coupling, with no atom moved.", "Coordinates of k are in the reciprocal axes of the conventional cell.", "The remaining notes are on the crystal's structure and ground state.", "The gap in r²SCAN is typically 20 to 30% too narrow, by our tests."], "values": {"r²SCAN_gap_without_the_coupling_eV": 2.39, "r²SCAN_gap_with_the_coupling_eV": 2.35, "valence_top_at": "zone-boundary point k = (0.5, 0.5, 0.5)", "conduction_bottom_at": "near k = (0.58, 0, 0)", "valence_spin_splitting_meV": 22, "conduction_spin_splitting_meV": 50}, "structure": {"cell": {"a": 6.317, "c": 8.345}, "sites": [["Cs", "2a", 0, 0, 0], ["K", "2b", 0, 0, 0.5], ["K", "2c", 0, 0.5, 0.25], ["Re", "2d", 0, 0.5, 0.75], ["O", "8g", 0.1766, 0.2821, 0.7004]], "relaxed_in": "r²SCAN", "starting_structure": "a calculated one from the Alexandria database"}, "ground_state": {"method": "r²SCAN", "program": "dft", "energy_above_hull_meV_per_atom": 28, "magnetic_order": "none"}, "notes_on_the_results": {"notes": ["Without the coupling, neither edge is a threefold level that lies clear of the other bands, so no split-off energy is given.", "Spins at the valence edge: the band's two branches lie 22 meV apart, with their spins along [0 0 1]. The edge is a valley away from the k-points at which time reversal makes them meet, so it has no linear coefficient. Of such points the band comes nearest to the edge at the zone-boundary point k = (0.5, 0.5, 0), 53 meV lower, near which its branches part by 2αk, with α of 0.07 eV Å along [3 −1 0], under 0.05 along [0 0 1], and next to nothing at right angles to both.", "Spins at the conduction edge: the band's two branches lie 50 meV apart. The edge is a valley away from the k-points at which time reversal makes them meet, so it has no linear coefficient. Of such points the band comes nearest to the edge at the zone-boundary point k = (0.5, 0, 0.5), 17 meV higher, near which its branches part by 2αk, with α of 0.17 eV Å roughly along [3 −1 0] and next to nothing across it."]}, "run_times": {"this_property": ["r²SCAN+SOC single point with band energies (8 atoms, 4×4×4 k-mesh, with a search for the band edges over many further k-points): 10 s on 16 vCPUs (Intel Xeon)."]}}